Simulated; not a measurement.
{"formula": "CuSi2P3", "space_group": "Cc", "property": "point defect", "of": {"defect": "V on Cu's site"}, "method": {"name": "r²SCAN supercell at one k-point, searched from several starting structures in PBEsol, corrected for its size, and set against HSE06's band edges", "program": "VASP 6.6.1, with our DFT code for the band edges and the permittivity, and pydefect 0.10.1 for the correction", "known_error": "Twenty-nine levels of Ti to Cu, nearly all in tetrahedral semiconductors, were 0.2 eV from measured ones on average, but both in gaps of over 3.5 eV were 0.8 too high; formation energies were 0.5 eV off for Schottky and Frenkel pairs, nearly all in halides, and a like calculation of neutral oxygen vacancies was 0.8 eV off."}, "notes": ["Charges from +4 to −2 were calculated, in a supercell of 48 atoms whose images lie 9.8 Å apart. There, at one mean-value k-point, away from Γ, VASP relaxed 38 defect structures with PBEsol, and then, with r²SCAN, the best at each charge that the defect held. A relaxation stops, often at its first step in the second functional, once it is predicted to gain under 4 meV more in the first or 8 meV in the second, and that gain is counted. One that runs out of steps may have up to 50 meV left. The size correction (after Kumagai and Oba) uses a static permittivity of 12.4 to 13.1 by axis, from our DFT code's perturbation theory with r²SCAN. That functional gives this crystal a direct gap of only 0.52 eV, so the permittivity is a rough one, from a coarse k-mesh that avoids the points of high symmetry."], "caution": "Some of these results are doubtful; see the notes after them.", "values": {"host_band_gap_eV": 0.98, "stable_charges": [2, 1, 0], "transition_levels": [{"charges": "+2/+1", "above_valence_band_eV": 0.08, "below_conduction_band_eV": 0.9}, {"charges": "+1/0", "above_valence_band_eV": 0.77, "below_conduction_band_eV": 0.21}], "formation_energy_with_fermi_level_at_valence_band_top_eV": {"+2": 1.16, "+1": 1.24, "0": 2.01, "-1": 3.28}, "formation_energy_with_fermi_level_in_mid_gap_eV": 1.73, "growth_for_these_energies": {"favours_the_defect": "most", "chemical_potentials_from_elements_at_0_K_eV": {"V": -1.47, "Cu": -0.56}, "in_equilibrium_with": ["solid SiP from the Materials Project", "solid VP from the Materials Project"]}, "unpaired_electrons": {"+2": 2, "+1": 3, "0": 4}, "capture_of_a_carrier": {"charge_before": 0, "captures": "hole", "zero_phonon_line_eV": 0.77, "relaxation_energy_eV": 0.08, "mean_phonon_energy_meV": null, "huang_rhys_factor": null, "classical_barrier_to_nonradiative_capture_eV": null, "emission_peak_if_radiative_eV": 0.69, "emission_width_at_300_K_eV": 0.15}}, "structure": {"cell": {"a": 6.383, "b": 11.104, "c": 6.389, "beta": 109.06}, "sites": [["Cu", "4a", 0, 0.0859, 0], ["Si", "4a", 0.0054, 0.249, 0.497], ["Si", "4a", 0.4834, 0.0824, 0.4958], ["P", "4a", 0.1176, 0.0832, 0.3729], ["P", "4a", 0.1245, 0.2526, 0.8769], ["P", "4a", 0.1267, 0.4183, 0.374]], "relaxed_in": "r²SCAN", "starting_structure": "a calculated one from the Alexandria database"}, "ground_state": {"method": "r²SCAN", "program": "our DFT code", "energy_above_hull_meV_per_atom": 0, "magnetic_order": "none"}, "notes_on_the_results": {"notes": ["Aligned by the mean electrostatic potential, HSE06's valence-band top lies 0.39 eV below r²SCAN's, and its conduction-band bottom 0.06 eV above r²SCAN's, whose gap is 0.52 eV with the supercell's settings. Unless it is said below, a deep level stays put while those edges move, so its depth changes by that edge's shift.", "No negative state was found to be stable in the gap (though the crossing (0/−1) lies only 0.29 eV inside the conduction band).", "At a charge of +2, with two unpaired electrons and 83% of the atoms' spin on one V, it has 4 P at 2.32 to 2.43 Å, where Cu had 4 P at 2.26 Å. At a charge of +1, with three unpaired electrons and 85% of the atoms' spin on one V, it has 4 P at 2.34 to 2.41 Å, where Cu had 4 P at 2.26 Å. At a charge of 0, with four unpaired electrons and 82% of the atoms' spin on one V, it has 4 P at 2.35 to 2.40 Å, where Cu had 4 P at 2.26 Å.", "At a charge of 0 the defect can capture a hole from the valence-band top, which frees 0.77 eV. The atoms then move, by 1.2 amu^½ Å in mass-weighted distance, and give 0.08 eV to phonons, so the emission peaks at 0.69 eV. Of that relaxation, 0.02 eV is the correction for the cell's size, mostly for the ions' polarisation beyond it. The motion and its forces are only those within the cell. They relax too little within the cell for the phonons' energy to be told from noise, but by a classical estimate the band is 0.15 eV wide at half its height at 300 K. As it came, that energy is 37 meV, for a Huang–Rhys factor of 2.1, which is only for information. The two states' parabolas cross 1.5 eV up, which is the classical barrier to capture without light. Any error in HSE06's gap passes into these energies. This isn't the light of a transition within V's own d or f shells, which wasn't calculated. With so little relaxation the barrier can't be told from noise either. In our tests in GaN, this method's emission peaks were 0.15 to 0.9 eV too low.", "Where V has a partly filled d or f shell, its levels are less sure, since r²SCAN misplaces such a shell. That near the valence-band top, and at so high a charge, (+2/+1) may not lie in the gap at all, given the error of the correction for the cell's size.", "At a charge of −1, where it isn't stable, the last carriers may be the band's own, which only so small a cell holds near the defect. The level (+2/+1) lies inside r²SCAN's own valence band, and would leave the gap if it moved with that edge to HSE06's. Only the nearest neighbours are listed, so longer bonds may be left out.", "The remaining notes are on the crystal's structure and ground state.", "At its size, the gap in r²SCAN is typically 20 to 40% too narrow, by our tests, and can be under half the real one."]}, "run_times": {"this_property": ["Our DFT code, r²SCAN single point (12 atoms, 36 k-points): 8 s on 4 vCPUs (AMD EPYC).", "Our DFT code, HSE06 single point with band energies (12 atoms, 80 k-points, bands at 4 k-points): 1.9 min on 16 vCPUs (AMD EPYC).", "Our DFT code, r²SCAN single point with band energies (12 atoms, 100 k-points, bands at 4 k-points): 13 s on 4 vCPUs (AMD EPYC).", "Our DFT code, r²SCAN DFPT permittivity and Born charges with their ground state (12 atoms, 36 k-points): 66 s on 16 vCPUs (AMD EPYC).", "Our DFT code, r²SCAN DFPT Γ-point phonons with their ground state (12 atoms, 36 k-points): 7.7 min on 16 vCPUs (AMD EPYC).", "pydefect, finite-size charge corrections, 39 runs: 2 to 4 s each on 4 vCPUs, summing to 89 s.", "Its runs, timed or not, include those on the perfect crystal, and any on an element, but not those behind its hull of competing phases."]}}